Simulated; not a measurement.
{"formula": "CaYMg2Au4", "space_group": "P4/mmm", "property": "optical response and colour of a metal", "method": {"name": "r²SCAN", "program": "dft", "known_error": "In our tests on 21 metals, its reflectance near 633 nm missed the measured one by 4 percentage points in the median, but by 19 to 28 in copper, TiN and AuAl₂, and in an earlier test by 38 in VN."}, "notes": ["The spectrum is that of independent particles, without local fields or spin–orbit coupling. The free electrons' damping isn't calculated, but taken as 0.1 eV. The transitions between bands are smeared by 0.1 eV, and their lifetimes, which would smooth peaks and dips, are left out.", "A reflectance is a flat surface's at normal incidence, and the colour is that of its mirror reflection in daylight. They and ε are means over polarisations. The film is free-standing and has that mean ε, and the sunlight is AM1.5G. The sphere is far smaller than the wavelength, and a value for a range is a mean over photon energy.", "r²SCAN puts the filled d bands of Au too high, so any transitions from them begin too low, in a true metal by some tenths of an eV.", "The lowest plasmon is taken as the first energy at which ε₁ rises through zero with an ε₂ under 2, or under 5 if that zero is sharp. The strongest peak of energy loss can lie far higher. Over 8 eV ε₁ often grazes zero, so the plasmon can be many eV wide, and another zero could have counted. Its energy hasn't been tested against measurement."], "structure": {"cell": {"a": 4.872, "c": 6.959}, "sites": [["Ca", "1a", 0, 0, 0], ["Y", "1d", 0.5, 0.5, 0.5], ["Mg", "1b", 0, 0, 0.5], ["Mg", "1c", 0.5, 0.5, 0], ["Au", "4i", 0, 0.5, 0.2555]], "relaxed_in": "r²SCAN", "starting_structure": "a calculated one from the Open Quantum Materials Database"}, "values": {"unscreened_plasma_energy_of_free_electrons_eV": 6.35, "least_unscreened_plasma_energy_over_polarisations_eV": 6.29, "polarisation_of_plasmon_and_onset": "none, as they are those of the mean ε", "lowest_plasmon_eV": 11.62, "interband_onset_eV": null, "reflectance_percent": {"450 nm": 57, "550 nm": 74, "633 nm": 80, "650 nm": 81}, "permittivity_at_633_nm": {"ε1": -13, "ε2": 6.2}, "interband_ε2": {"0.5 eV": 88, "0.75 eV": 45, "1 eV": 22, "1.25 eV": 12, "1.5 eV": 7.0, "2 eV": 5.6, "3 eV": 4.2, "5 eV": 4.9}, "plasmonic_quality_−ε1/ε2_at_633_nm": 2.0, "colour_CIELAB": {"L*": 89, "a*": -2, "b*": 14, "C*": 14}, "sunlight_absorbed_by_an_opaque_piece_percent": 21, "daylight_through_a_10_nm_film_percent": 49, "width_of_hyperbolic_range_eV": 0.0, "absorption_of_a_small_sphere_in_water_um2_per_um3": {"400 to 700 nm": 40, "700 to 1350 nm": 2.0}, "mean_interband_ε2_from_800_to_2500_nm": 29}, "ground_state": {"method": "r²SCAN", "program": "dft", "energy_above_hull_meV_per_atom": 34, "magnetic_order": "none"}, "notes_on_the_results": {"notes": ["The free electrons' plasma energy is 6.35 eV (6.3 across c and 6.5 along c). The mean ε₁ first rises through zero at 4.32 eV, but with an ε₂ of 4.5 that is too damped to count as a plasmon. With such a loss a zero counts only if its width is under a fifth of its energy, and this one's width is 2.74 eV. The lowest zero that is sharp, or has little loss, is the plasmon at 11.62 eV.", "Up to 8 eV, the mean ε₂ of the transitions between bands has a local peak of 5.2 at 3.9 eV. It is already over 1 at 0.3 eV, the lowest energy that is looked at, so no onset is given. A clear window, in which it stays under 1 just above the plasmon, is looked for only where the plasmon lies under 5 eV.", "Between 0.5 and 5 eV, a small sphere of it in water absorbs with its most prominent peak at 2.80 eV, where its cross-section for each volume is 73 μm² per μm³ and ε is −3.4 + 3.8i for the polarisation that absorbs most. The sphere's plasmon needs ε₁ near −3.5 and a small ε₂.", "From 7.37 eV to 7.90 eV, ε₁ is negative for one polarisation and positive for another, and that is the widest of several such stretches. But to count as hyperbolic it has to be larger in size than ε₂ in both, and no such range is 0.05 eV wide. Within that stretch it comes nearest at 7.72 eV, where ε is 0.30 + 3.8i across c and −0.65 + 3.4i along c."]}, "run_times": {"this_property": ["r²SCAN single point with independent-particle optics (8 atoms, 392 k-points, 196-point k-mesh for the optics, 119 bands, k·p interpolation between the k-points): 68 s on 4 vCPUs (AMD EPYC)."]}}